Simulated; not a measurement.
{"material": "amorphous WO₃", "defect": "Mn in place of W", "method": "These results are calculated by density functional theory, in the hybrid HSE06 unless a key names another functional. The film is modelled by 6 periodic cells, with no surface, which were chosen from 7 for a low energy and a wide gap. First the learned potential PET-MAD-S 1.6 quenched them from the melt at about 70 K/ps, with springs to keep hot anions from pairing. r²SCAN then aged each by keeping whichever of over 100 local disturbances lowered it, and r²SCAN+rVV10 relaxed it to zero stress. Plain r²SCAN then relaxed its atoms once more. Each site is a random W atom of a cell. The film only relaxes about the defect, and isn't melted or annealed with it, so an impurity that was there during growth may be bonded otherwise. Our plane-wave PAW DFT code relaxed each charge at fixed volume and spin, first in r²SCAN (500 eV) from distorted starts and from the neighbouring charges' structures, and then in HSE06 (450 eV) from the best of those, at Γ. Spin–orbit coupling and zero-point motion are left out. Charged cells have Kumagai and Oba's correction, and vertical levels that of Gake et al., both in our own code, with the film's dielectric constants from perturbation theory in r²SCAN, at Γ in one to three of its cells.", "known_error": "In our tests, mostly on vacancies, H and main-group guests in oxides and nitrides, a site's thermodynamic level in HSE06 moved by 0.05 eV in VASP at the same structures (root mean square), by 0.2 in a cell four times as large, and by 0.2 with 60% more starts, which moved a mean of six sites by 0.1. Most hardly moved, and a few by 1 eV or more. Those starts moved HSE06's vertical levels by 0.4 eV, and formation energies in both HSE06 and r²SCAN by 0.2, apart from two sites in Si₃N₄. Where we compared them, HSE06's gaps of such cells lay from about 1.5 eV under measured ones (SiO₂ and AlN) to about 1 over (Nb₂O₅), so whether a level near an edge is in a real film's gap isn't settled.", "check_against_measurements": "In HSE06, eleven vertical levels in amorphous oxides were 0.9 eV from measured absorption, photoemission and detrapping energies (root mean square), which misses our bar of 0.6, though an absorption also has the attraction that these leave out. The error in a change was 1.2 eV, against 2.1 for predicting none. HSE06's thermodynamic levels in two silicate glasses failed against redox potentials in melts: under 80% of pairs were in order, and changes were worse than predicting none. A melt compensates each charge and these cells don't, and the errors follow the defect's charge, by about 1 eV for each unit.", "definitions": "A level is the Fermi level at which two relaxed charges are equal in energy, whatever barrier lies between them. A vertical level keeps the atoms of its first charge, and has no attraction between electron and hole. Each method's edges are its own highest filled and lowest empty levels of the same cell with nothing added. They can be tail states, and they and the film's own traps can lie on the miscoordinated atoms that a fast quench leaves. U is the level at which a charge gains an electron less that at which it loses one. It is given only at sites where every carrier is on or beside the defect, and the spin on the Mn changes in both steps with no bond between anions made or broken, so its mean needn't be the difference of the mean levels. A carrier counts as spread if under about half of it lies in a sphere of 15 atoms' volume. So small a cell can't hold a shallow, hydrogen-like state. A state with no unpaired electron is spin-restricted. Each method has its own state of each charge, which is the lowest that it found, except that one with a spread carrier has to be 0.7 eV lower to count, and one with a carrier trapped elsewhere 0.5 eV. Charges that weren't tried can be lower, as the film itself can trap further carriers. A bond is any contact within 0.45 Å of the covalent radii's sum that no third atom bridges at over 80°. Formation energies have the Fermi level at the method's own valence edge, and exchange atoms with δ-Mn and bcc W. They leave out what the glass itself gained, where undoing the defect shows a gain. If the Mn held all the change, its formal valence would be the charge plus 6. An atom's spin or share is that in its Voronoi cell.", "charges_tried": ["0", "−1", "−2", "−3", "−4"], "site": "6 of 6", "place_angstrom": [10.17, 8.3, 1.12], "bonds_of_the_W_that_was_there_in_r2scan": "O at 1.70, O at 1.80, O at 1.81, O at 1.96, O at 2.17 Å", "the_host_cells_atoms_by_number_of_bonds_in_r2scan": {"O": {"1": 21, "2": 57, "3": 3}, "W": {"4": 4, "5": 10, "6": 13}}, "structure_before_relaxing_made_from_the_r2scan_host": {"lattice_angstrom": [[12.818, -0.626, 0.386], [-0.634, 13.418, -0.146], [0.397, -0.143, 13.068]], "positions_angstrom": {"O1": [1.51, 5.16, 4.54], "O2": [4.55, 10.48, 3.05], "O3": [9.74, 9.79, 2.03], "O4": [10.99, 12.22, 1.37], "O5": [0.11, 6.34, 6.6], "O6": [12.67, 10.28, 1.4], "O7": [3.08, 13.55, 7.87], "O8": [0.74, 8.16, 2.77], "O9": [7.07, 10.0, 2.17], "O10": [9.64, 12.09, 12.38], "O11": [1.46, 9.26, 10.87], "O12": [0.06, 8.62, 5.39], "O13": [5.07, 10.85, 0.42], "O14": [7.03, 4.53, 1.47], "O15": [9.37, 3.43, 2.21], "O16": [4.3, 1.3, 5.7], "O17": [1.73, 8.74, 7.62], "O18": [1.25, 0.39, 7.02], "O19": [3.68, 3.66, 4.48], "O20": [5.0, 13.12, 2.47], "O21": [11.99, 0.79, 12.95], "O22": [4.02, 8.7, 11.58], "O23": [7.78, 6.25, 3.57], "O24": [12.68, 12.21, 3.57], "O25": [4.4, 11.35, 11.08], "O26": [12.05, 1.22, 8.35], "O27": [1.98, 10.83, 3.9], "O28": [2.11, 11.34, 6.67], "O29": [3.83, 9.26, 5.94], "O30": [6.47, 2.17, 0.2], "O31": [-1.19, 9.17, 7.66], "O32": [0.16, 3.59, 6.24], "O33": [1.64, 0.34, 9.79], "O34": [12.13, 8.07, 13.01], "O35": [10.97, 7.43, 2.47], "O36": [5.68, 8.25, 3.86], "O37": [4.65, 11.35, 7.49], "O38": [1.65, 1.95, 4.9], "O39": [4.26, 2.11, 2.54], "O40": [10.07, 9.41, 12.48], "O41": [11.84, 9.55, 3.78], "O42": [2.25, 11.33, 9.26], "O43": [6.48, 0.33, 7.08], "O44": [8.61, 3.79, -0.59], "O45": [3.12, 0.14, 3.64], "O46": [8.27, 9.63, 4.52], "O47": [7.62, 7.46, 6.26], "O48": [11.5, 10.67, 6.2], "O49": [10.76, 1.0, 2.56], "O50": [3.85, 9.32, 8.99], "O51": [3.88, 8.53, 1.45], "O52": [2.83, 11.77, 1.5], "O53": [11.77, -0.79, 10.61], "O54": [11.85, 0.47, 5.69], "O55": [2.2, 6.17, 1.03], "O56": [5.01, 5.5, 3.34], "O57": [4.21, 12.28, 4.95], "O58": [10.28, 10.19, 9.89], "O59": [10.66, 4.45, 6.4], "O60": [8.38, 12.39, 1.83], "O61": [3.65, 6.07, 6.01], "O62": [10.01, 11.61, 3.8], "O63": [8.9, 14.14, 9.65], "O64": [2.97, 7.12, 3.47], "O65": [6.19, 7.43, 1.42], "O66": [2.41, 10.97, 12.31], "O67": [12.0, 5.85, 4.47], "O68": [-0.27, 11.7, 8.21], "O69": [11.75, 3.27, 4.19], "O70": [9.22, 2.01, 4.72], "O71": [12.84, 6.61, 9.52], "O72": [7.07, 1.95, 2.59], "O73": [10.3, 7.69, 5.16], "O74": [7.84, -1.38, 4.37], "O75": [8.83, 7.29, 0.8], "O76": [4.69, 13.44, 13.09], "O77": [9.98, 12.03, 7.99], "O78": [1.44, 8.76, 0.42], "O79": [9.42, 1.2, 13.67], "O80": [9.31, 9.51, 7.31], "O81": [12.42, 10.51, 11.88], "W82": [10.42, 0.08, 0.76], "W83": [8.84, 8.55, 5.81], "W84": [11.03, 10.37, 7.79], "W85": [3.24, 5.53, 4.47], "W86": [8.04, 2.96, 0.77], "W87": [10.68, 10.76, 11.52], "W88": [5.53, 9.05, 2.37], "W89": [1.42, 12.69, 8.39], "W90": [2.29, 7.68, 1.8], "W91": [10.35, 13.43, 9.11], "W92": [3.25, 9.88, 10.64], "W93": [4.38, 12.97, 6.67], "W94": [8.23, 11.22, 3.16], "W95": [5.67, 1.24, 1.8], "W96": [0.79, 9.82, 12.6], "W97": [4.19, 11.71, 12.94], "W98": [12.21, 4.47, 5.7], "W99": [10.27, 2.46, 3.47], "W100": [3.35, 1.84, 4.35], "W101": [12.07, 7.75, 4.24], "W102": [3.25, 11.8, 3.35], "W103": [0.23, 1.73, 6.3], "W104": [11.56, 11.19, 2.84], "W105": [6.52, 5.95, 2.47], "W106": [3.18, 10.04, 7.29], "W107": [0.15, 7.91, 7.59], "Mn108": [10.17, 8.3, 1.12]}}, "gap_in_hse06_ev": 3.77, "gap_in_r2scan_ev": 2.73, "levels": [{"charges": "0/−1", "above_valence_edge_in_hse06_ev": 1.56, "below_conduction_edge_in_hse06_ev": 2.2, "above_valence_edge_in_r2scan_ev": 1.28}, {"charges": "−1/−2", "above_valence_edge_in_hse06_ev": 1.66, "below_conduction_edge_in_hse06_ev": 2.1, "above_valence_edge_in_r2scan_ev": 1.21}, {"charges": "−2/−3", "above_valence_edge_in_hse06_ev": 1.58, "below_conduction_edge_in_hse06_ev": 2.19, "above_valence_edge_in_r2scan_ev": 1.42}, {"charges": "−3/−4", "above_valence_edge_in_hse06_ev": 2.61, "below_conduction_edge_in_hse06_ev": 1.15, "above_valence_edge_in_r2scan_ev": 2.23}, {"charges": "−1/−3", "above_valence_edge_in_hse06_ev": 1.62, "below_conduction_edge_in_hse06_ev": 2.14, "above_valence_edge_in_r2scan_ev": 1.31}], "vertical_levels": [{"from_charge": "0", "to_charge": "−1", "above_valence_edge_in_hse06_ev": 2.94, "below_conduction_edge_in_hse06_ev": 0.83}, {"from_charge": "−1", "to_charge": "0", "above_valence_edge_in_hse06_ev": 0.35, "below_conduction_edge_in_hse06_ev": 3.42}, {"from_charge": "−1", "to_charge": "−2", "above_valence_edge_in_hse06_ev": 4.03, "below_conduction_edge_in_hse06_ev": -0.27, "notes_on_hse06": ["Here it lies within the conduction band."]}, {"from_charge": "−2", "to_charge": "−1", "above_valence_edge_in_hse06_ev": 0.22, "below_conduction_edge_in_hse06_ev": 3.54}, {"from_charge": "−2", "to_charge": "−3", "above_valence_edge_in_hse06_ev": 3.63, "below_conduction_edge_in_hse06_ev": 0.13}, {"from_charge": "−3", "to_charge": "−2", "above_valence_edge_in_hse06_ev": 0.31, "below_conduction_edge_in_hse06_ev": 3.45}, {"from_charge": "−3", "to_charge": "−4", "above_valence_edge_in_hse06_ev": 4.37, "below_conduction_edge_in_hse06_ev": -0.61, "notes_on_hse06": ["Here it lies within the conduction band."]}, {"from_charge": "−4", "to_charge": "−3", "above_valence_edge_in_hse06_ev": 1.24, "below_conduction_edge_in_hse06_ev": 2.52}], "u_by_charge_in_hse06_ev": {"−1": 0.1, "−2": -0.09, "−3": 1.03}, "gained_by_the_glass_itself_in_hse06_ev": 0.13, "gained_by_the_glass_itself_in_r2scan_ev": 0.03, "states_in_hse06": [{"charge": "0", "unpaired_electrons": 1, "carriers": "on or beside the defect", "lowest_of_the_charges_tried_at_fermi_levels": "below 1.56 eV", "formation_energy_in_r2scan_ev": 4.39, "bonds_of_the_added_Mn": "O at 1.54, O at 1.59, O at 1.64, O at 1.78 Å", "atoms_with_most_spin": [{"atom": "Mn108", "spin": 0.98}, {"atom": "O35", "spin": 0.18, "from_the_added_atom_angstrom": 1.6, "bonds": "Mn at 1.64, W at 2.12 Å"}, {"atom": "O3", "spin": -0.11, "from_the_added_atom_angstrom": 1.6, "bonds": "Mn at 1.59, W at 2.53 Å"}, {"atom": "O75", "spin": -0.1, "from_the_added_atom_angstrom": 1.5, "bonds": "Mn at 1.54 Å"}], "unpaired_electrons_tried_in_either_method": [1, 3], "starts": {"HSE06": 3, "r²SCAN": 23}, "largest_force_ev_per_angstrom": 0.022, "relaxed_positions_of_atoms_that_moved_over_0.15_angstrom": {"O1": [1.48, 5.31, 4.58], "O2": [4.67, 10.28, 2.89], "O3": [10.03, 9.48, 1.79], "O5": [-0.03, 6.41, 6.71], "O6": [12.78, 10.39, 1.36], "O8": [0.9, 8.03, 2.89], "O9": [7.13, 10.1, 2.06], "O10": [9.89, 12.17, 12.27], "O17": [1.61, 8.79, 7.73], "O18": [1.21, 0.5, 7.15], "O19": [3.49, 3.53, 4.37], "O20": [5.12, 13.05, 2.35], "O21": [12.13, 0.87, 13.01], "O23": [7.93, 5.85, 3.82], "O26": [11.96, 1.41, 8.25], "O27": [2.2, 10.61, 3.92], "O29": [3.72, 9.19, 6.02], "O31": [-1.27, 9.3, 7.64], "O32": [0.29, 3.61, 6.14], "O34": [12.12, 8.0, 13.22], "O35": [11.09, 7.25, 2.54], "O36": [6.28, 7.51, 2.19], "O38": [1.61, 1.74, 4.85], "O40": [9.66, 9.29, 12.25], "O41": [12.0, 9.49, 3.68], "O45": [3.24, -0.03, 3.61], "O51": [3.97, 8.38, 1.23], "O53": [10.03, 0.58, 10.29], "O56": [5.19, 5.29, 3.63], "O58": [10.25, 10.43, 9.82], "O59": [10.69, 4.3, 6.49], "O61": [3.7, 5.87, 6.03], "O62": [10.03, 11.4, 3.66], "O63": [8.41, 14.67, 7.68], "O64": [3.21, 6.89, 3.31], "O65": [6.37, 8.73, -0.18], "O67": [11.92, 5.91, 4.61], "O71": [12.62, 6.76, 9.61], "O73": [10.36, 7.91, 5.11], "O74": [7.93, -1.19, 4.32], "O75": [9.21, 7.09, 0.82], "O76": [4.52, 13.44, 13.07], "O77": [9.98, 12.17, 7.9], "O80": [9.29, 9.67, 7.21], "O81": [12.24, 10.3, 11.95], "W83": [8.87, 8.69, 5.74], "W84": [10.98, 10.58, 7.77], "W85": [3.24, 5.37, 4.49], "W87": [10.52, 10.57, 11.55], "W88": [5.74, 9.15, 1.31], "W91": [9.71, 13.94, 8.47], "W100": [3.3, 1.63, 4.3], "W102": [3.5, 11.53, 3.36], "W105": [6.63, 5.79, 2.74], "W107": [0.0, 8.0, 7.67], "Mn108": [10.36, 8.0, 1.29]}}, {"charge": "−1", "unpaired_electrons": 2, "carriers": "on or beside the defect", "lowest_of_the_charges_tried_at_fermi_levels": "above 1.56 eV and below 1.62 eV", "formation_energy_in_r2scan_ev": 5.67, "correction_included_in_hse06_ev": 0.06, "bonds_of_the_added_Mn": "O at 1.54, O at 1.69, O at 1.70, O at 1.87 Å", "atoms_with_most_spin": [{"atom": "Mn108", "spin": 1.83}, {"atom": "O3", "spin": 0.11, "from_the_added_atom_angstrom": 1.7, "bonds": "Mn at 1.70, W at 2.31, W at 2.42 Å"}], "other_minima": [{"uncorrected_energy_over_this_in_hse06_ev": 0.1, "unpaired_electrons": 2}, {"uncorrected_energy_over_this_in_hse06_ev": 0.65, "unpaired_electrons": 0}], "unpaired_electrons_tried_in_either_method": [0, 2], "starts": {"HSE06": 3, "r²SCAN": 21}, "largest_force_ev_per_angstrom": 0.04, "relaxed_positions_of_atoms_that_moved_over_0.15_angstrom": {"O2": [4.76, 10.29, 2.89], "O3": [10.02, 9.78, 1.95], "O4": [11.13, 12.35, 1.38], "O6": [12.79, 10.42, 1.37], "O8": [0.89, 8.03, 2.9], "O9": [7.2, 10.0, 1.93], "O10": [9.98, 12.26, 12.22], "O17": [1.59, 8.82, 7.72], "O18": [1.22, 0.53, 7.17], "O19": [3.48, 3.5, 4.36], "O20": [5.13, 13.05, 2.34], "O21": [12.15, 0.99, 13.05], "O23": [7.89, 5.85, 3.83], "O26": [11.97, 1.44, 8.26], "O27": [2.3, 10.56, 3.93], "O29": [3.74, 9.21, 6.06], "O31": [-1.28, 9.36, 7.62], "O32": [0.32, 3.61, 6.13], "O34": [12.04, 8.09, 13.29], "O35": [11.01, 7.4, 2.68], "O36": [6.21, 7.49, 2.19], "O38": [1.61, 1.71, 4.84], "O40": [9.66, 9.37, 12.31], "O41": [12.04, 9.55, 3.76], "O45": [3.28, -0.06, 3.63], "O46": [8.29, 9.6, 4.34], "O48": [11.55, 10.87, 6.23], "O51": [3.93, 8.42, 1.25], "O53": [9.98, 0.69, 10.27], "O56": [5.17, 5.25, 3.6], "O57": [4.35, 12.17, 4.98], "O58": [10.25, 10.43, 9.84], "O59": [10.71, 4.32, 6.49], "O60": [8.55, 12.32, 1.65], "O61": [3.68, 5.85, 6.0], "O63": [8.44, 14.72, 7.61], "O64": [3.2, 6.88, 3.3], "O65": [6.29, 8.63, -0.24], "O68": [-0.31, 11.83, 8.27], "O71": [12.57, 6.77, 9.52], "O73": [10.36, 7.87, 5.23], "O74": [7.95, -1.38, 4.14], "O75": [8.9, 7.4, 1.08], "O76": [4.51, 13.43, 13.06], "O77": [9.98, 12.22, 7.95], "O80": [9.28, 9.75, 7.2], "O81": [12.26, 10.35, 11.94], "W82": [10.61, 0.17, 0.75], "W83": [8.87, 8.69, 5.76], "W84": [10.96, 10.61, 7.78], "W85": [3.23, 5.36, 4.46], "W87": [10.54, 10.62, 11.56], "W88": [5.75, 9.13, 1.26], "W91": [9.71, 14.0, 8.46], "W94": [8.33, 11.17, 2.97], "W96": [0.67, 9.74, 12.69], "W100": [3.3, 1.6, 4.3], "W102": [3.57, 11.5, 3.37], "W105": [6.62, 5.78, 2.73], "W107": [-0.02, 8.04, 7.59], "Mn108": [10.2, 8.17, 1.41]}}, {"charge": "−2", "unpaired_electrons": 3, "carriers": "on or beside the defect", "formation_energy_in_r2scan_ev": 6.87, "correction_included_in_hse06_ev": 0.02, "bonds_of_the_added_Mn": "O at 1.70, O at 1.77, O at 1.88, O at 2.02, O at 2.06 Å", "atoms_with_most_spin": [{"atom": "Mn108", "spin": 2.81}], "unpaired_electrons_tried_in_either_method": [1, 3], "starts": {"HSE06": 1, "r²SCAN": 21}, "largest_force_ev_per_angstrom": 0.027, "relaxed_positions_of_atoms_that_moved_over_0.15_angstrom": {"O1": [1.86, 5.11, 4.32], "O2": [4.59, 10.38, 2.88], "O3": [9.82, 9.7, 1.93], "O5": [0.58, 6.46, 6.33], "O9": [7.04, 10.27, 1.98], "O11": [1.27, 9.31, 11.0], "O12": [-0.41, 8.57, 5.43], "O13": [4.94, 10.93, 0.35], "O14": [7.31, 4.6, 1.51], "O15": [9.59, 3.4, 2.22], "O16": [4.47, 1.2, 5.7], "O17": [1.44, 8.66, 7.91], "O19": [3.99, 3.55, 4.34], "O20": [5.25, 13.11, 2.25], "O21": [12.12, 0.6, 12.79], "O22": [3.85, 8.74, 11.6], "O23": [7.84, 5.92, 3.95], "O26": [11.93, 1.35, 8.02], "O27": [2.09, 10.66, 3.89], "O28": [1.76, 11.24, 6.8], "O29": [3.4, 9.1, 6.04], "O30": [6.68, 2.13, 0.14], "O31": [-1.07, 9.71, 7.68], "O32": [0.61, 3.61, 6.17], "O33": [1.75, 0.56, 9.86], "O34": [11.95, 8.02, 13.29], "O35": [10.77, 7.34, 2.54], "O36": [6.09, 7.85, 2.52], "O37": [4.37, 11.2, 7.48], "O38": [1.88, 1.89, 4.84], "O39": [4.34, 2.01, 2.43], "O40": [9.61, 8.92, 12.55], "O42": [2.04, 11.43, 9.37], "O43": [6.47, 0.04, 7.23], "O44": [8.78, 3.8, -0.55], "O45": [3.36, 0.05, 3.63], "O46": [8.14, 9.67, 4.4], "O47": [7.51, 7.72, 6.34], "O48": [11.49, 11.19, 6.34], "O49": [11.09, 1.08, 2.39], "O50": [3.58, 9.35, 9.07], "O51": [3.79, 8.53, 1.26], "O53": [10.28, 0.83, 10.4], "O54": [12.09, 0.6, 5.42], "O56": [5.27, 5.53, 3.09], "O57": [4.26, 12.12, 4.98], "O58": [10.05, 10.25, 10.03], "O59": [11.18, 4.38, 6.57], "O60": [8.5, 12.51, 1.84], "O61": [4.06, 5.91, 5.79], "O63": [8.35, 14.8, 7.91], "O64": [3.18, 7.12, 3.39], "O65": [6.2, 8.65, -0.06], "O68": [-0.5, 12.17, 8.46], "O69": [11.98, 3.3, 4.16], "O70": [9.52, 1.91, 4.63], "O71": [11.72, 6.52, 8.58], "O73": [10.06, 7.67, 5.06], "O75": [8.33, 7.15, 1.51], "O76": [4.52, 13.52, 13.0], "O77": [9.72, 12.21, 8.17], "O79": [9.62, 1.24, 13.68], "O80": [9.37, 9.72, 7.13], "O81": [12.04, 10.3, 12.02], "W82": [10.57, 0.06, 0.74], "W83": [8.76, 8.69, 5.75], "W84": [10.93, 10.74, 7.86], "W85": [3.61, 5.41, 4.26], "W86": [8.21, 2.99, 0.8], "W87": [10.3, 10.35, 11.75], "W88": [5.62, 9.22, 1.41], "W89": [1.3, 12.82, 8.5], "W91": [9.71, 14.03, 8.57], "W92": [3.06, 9.95, 10.73], "W95": [5.8, 1.25, 1.69], "W96": [0.56, 9.65, 12.73], "W97": [4.0, 11.81, 12.93], "W98": [12.62, 4.53, 5.72], "W99": [10.57, 2.45, 3.43], "W100": [3.55, 1.72, 4.31], "W101": [11.82, 7.59, 3.98], "W102": [3.38, 11.59, 3.35], "W105": [6.97, 6.1, 2.53], "W106": [2.85, 9.96, 7.38], "W107": [-0.14, 8.13, 7.2], "Mn108": [9.74, 8.17, 1.21]}}, {"charge": "−3", "unpaired_electrons": 4, "carriers": "on or beside the defect", "lowest_of_the_charges_tried_at_fermi_levels": "above 1.62 eV and below 2.61 eV", "formation_energy_in_r2scan_ev": 8.29, "correction_included_in_hse06_ev": 0.02, "bonds_of_the_added_Mn": "O at 1.77, O at 1.94, O at 1.97, O at 2.00 Å", "atoms_with_most_spin": [{"atom": "Mn108", "spin": 3.76}], "unpaired_electrons_tried_in_either_method": [0, 2, 4], "starts": {"HSE06": 1, "r²SCAN": 20}, "largest_force_ev_per_angstrom": 0.018, "relaxed_positions_of_atoms_that_moved_over_0.15_angstrom": {"O1": [1.76, 5.08, 4.26], "O2": [4.64, 10.35, 2.94], "O3": [9.82, 9.94, 1.98], "O5": [0.59, 6.48, 6.31], "O9": [7.11, 10.15, 1.97], "O10": [9.76, 12.04, 12.3], "O11": [1.3, 9.31, 10.96], "O12": [-0.42, 8.61, 5.44], "O14": [7.12, 4.4, 1.61], "O16": [4.46, 1.19, 5.73], "O17": [1.45, 8.67, 7.9], "O18": [1.28, 0.54, 7.13], "O19": [3.87, 3.52, 4.36], "O20": [5.17, 13.0, 2.3], "O21": [12.14, 0.72, 12.77], "O22": [3.86, 8.69, 11.61], "O23": [7.69, 5.79, 4.0], "O24": [12.72, 12.06, 3.51], "O26": [11.94, 1.4, 8.08], "O27": [2.13, 10.64, 3.93], "O28": [1.79, 11.27, 6.82], "O29": [3.44, 9.13, 6.07], "O30": [6.63, 2.04, 0.17], "O31": [-1.05, 9.73, 7.71], "O32": [0.6, 3.61, 6.14], "O33": [1.8, 0.54, 9.93], "O34": [12.0, 7.86, 13.09], "O35": [10.64, 7.47, 2.6], "O36": [6.0, 7.79, 2.64], "O37": [4.39, 11.22, 7.52], "O38": [1.85, 1.81, 4.86], "O39": [4.38, 1.97, 2.48], "O40": [9.52, 9.05, 12.62], "O42": [2.08, 11.42, 9.37], "O43": [6.48, 0.06, 7.26], "O45": [3.36, 0.01, 3.65], "O47": [7.46, 7.82, 6.36], "O48": [11.52, 11.21, 6.39], "O49": [11.04, 1.1, 2.4], "O50": [3.61, 9.33, 9.07], "O51": [3.75, 8.53, 1.33], "O53": [10.22, 0.92, 10.4], "O54": [12.05, 0.6, 5.49], "O56": [5.05, 5.51, 3.03], "O57": [4.28, 12.12, 5.01], "O58": [10.04, 10.24, 10.04], "O59": [11.2, 4.38, 6.54], "O60": [8.48, 12.5, 1.72], "O61": [4.01, 5.88, 5.76], "O63": [8.38, 14.8, 7.84], "O65": [6.15, 8.49, 0.03], "O68": [-0.47, 12.17, 8.52], "O69": [11.94, 3.33, 4.12], "O70": [9.49, 1.95, 4.65], "O71": [11.7, 6.53, 8.55], "O73": [10.03, 7.63, 5.15], "O74": [7.9, -1.32, 4.22], "O75": [8.13, 6.91, 1.54], "O76": [4.52, 13.45, 13.04], "O77": [9.77, 12.25, 8.23], "O79": [9.62, 1.27, 13.64], "O80": [9.39, 9.76, 7.17], "O81": [12.04, 10.28, 12.01], "W82": [10.61, 0.12, 0.71], "W83": [8.77, 8.73, 5.79], "W84": [10.96, 10.75, 7.89], "W85": [3.54, 5.41, 4.22], "W87": [10.3, 10.39, 11.75], "W88": [5.61, 9.14, 1.5], "W89": [1.32, 12.83, 8.54], "W91": [9.72, 14.07, 8.57], "W92": [3.1, 9.92, 10.74], "W94": [8.27, 11.28, 2.99], "W95": [5.79, 1.15, 1.73], "W96": [0.52, 9.56, 12.68], "W97": [4.03, 11.73, 12.96], "W98": [12.63, 4.57, 5.66], "W99": [10.52, 2.48, 3.42], "W100": [3.52, 1.69, 4.33], "W101": [11.75, 7.66, 3.98], "W102": [3.42, 11.56, 3.38], "W105": [6.89, 6.01, 2.54], "W106": [2.86, 9.98, 7.4], "W107": [-0.13, 8.13, 7.19], "Mn108": [9.48, 8.33, 1.32]}}, {"charge": "−4", "unpaired_electrons": 5, "carriers": "on or beside the defect", "lowest_of_the_charges_tried_at_fermi_levels": "above 2.61 eV", "formation_energy_in_r2scan_ev": 10.52, "correction_included_in_hse06_ev": 0.13, "bonds_of_the_added_Mn": "O at 2.01, O at 2.07, O at 2.16, O at 2.21, O at 2.32 Å", "atoms_with_most_spin": [{"atom": "Mn108", "spin": 4.64}], "unpaired_electrons_tried_in_either_method": [1, 3, 5], "starts": {"HSE06": 1, "r²SCAN": 17}, "largest_force_ev_per_angstrom": 0.034, "relaxed_positions_of_atoms_that_moved_over_0.15_angstrom": {"O1": [1.74, 5.08, 4.27], "O2": [4.61, 10.32, 2.97], "O3": [9.74, 10.04, 2.03], "O5": [0.64, 6.49, 6.38], "O6": [12.48, 10.14, 1.38], "O9": [7.07, 10.15, 1.94], "O10": [9.82, 12.19, 12.25], "O11": [1.3, 9.3, 10.95], "O12": [-0.46, 8.62, 5.5], "O14": [7.07, 4.35, 1.7], "O15": [9.51, 3.45, 2.27], "O16": [4.44, 1.2, 5.76], "O17": [1.51, 8.71, 7.89], "O18": [1.41, 0.63, 7.17], "O19": [3.86, 3.52, 4.4], "O20": [5.16, 12.97, 2.33], "O21": [12.19, 0.84, 12.85], "O22": [3.84, 8.67, 11.62], "O23": [7.63, 5.81, 4.07], "O24": [12.68, 11.99, 3.47], "O26": [12.06, 1.48, 8.17], "O27": [2.12, 10.66, 4.0], "O28": [1.9, 11.34, 6.83], "O29": [3.52, 9.17, 6.09], "O30": [6.62, 2.03, 0.21], "O31": [-0.93, 9.81, 7.78], "O32": [0.68, 3.65, 6.18], "O33": [1.88, 0.57, 9.99], "O34": [11.88, 7.9, 13.0], "O35": [10.81, 7.3, 2.53], "O36": [5.93, 7.78, 2.66], "O37": [4.46, 11.23, 7.56], "O38": [1.83, 1.81, 4.83], "O39": [4.41, 1.98, 2.52], "O40": [9.5, 9.26, 12.33], "O41": [11.66, 9.49, 3.86], "O42": [2.1, 11.43, 9.39], "O43": [6.52, 0.08, 7.23], "O44": [8.58, 3.9, -0.46], "O45": [3.37, 0.02, 3.66], "O47": [7.52, 7.87, 6.41], "O48": [11.74, 11.19, 6.33], "O49": [11.01, 1.12, 2.46], "O50": [3.65, 9.35, 9.09], "O51": [3.7, 8.56, 1.31], "O53": [10.2, 0.81, 10.31], "O54": [12.06, 0.62, 5.61], "O55": [2.08, 6.17, 1.15], "O56": [4.99, 5.47, 3.02], "O57": [4.3, 12.13, 5.04], "O58": [10.11, 10.48, 9.86], "O59": [11.25, 4.37, 6.6], "O60": [8.46, 12.55, 1.67], "O61": [4.02, 5.91, 5.76], "O62": [10.0, 11.77, 3.76], "O63": [8.49, 14.92, 7.74], "O65": [6.11, 8.45, 0.04], "O68": [-0.41, 12.29, 8.48], "O69": [11.94, 3.33, 4.18], "O70": [9.48, 1.98, 4.71], "O71": [11.63, 6.61, 8.52], "O72": [7.2, 1.8, 2.59], "O73": [10.03, 7.58, 5.07], "O74": [7.91, -1.4, 4.19], "O75": [8.06, 6.86, 1.59], "O76": [4.5, 13.44, 13.08], "O77": [9.87, 12.34, 7.98], "O78": [1.21, 8.63, 0.44], "O79": [9.64, 1.33, 13.66], "O80": [9.54, 9.78, 7.07], "O81": [12.09, 10.33, 11.92], "W82": [10.64, 0.17, 0.72], "W83": [8.83, 8.73, 5.75], "W84": [11.07, 10.8, 7.82], "W85": [3.52, 5.42, 4.23], "W87": [10.37, 10.57, 11.59], "W88": [5.59, 9.13, 1.51], "W89": [1.39, 12.88, 8.58], "W91": [9.79, 14.11, 8.48], "W92": [3.08, 9.91, 10.76], "W94": [8.29, 11.28, 2.9], "W95": [5.8, 1.12, 1.76], "W96": [0.45, 9.56, 12.66], "W97": [4.0, 11.72, 13.0], "W98": [12.67, 4.59, 5.71], "W99": [10.5, 2.5, 3.48], "W100": [3.53, 1.69, 4.35], "W101": [11.74, 7.65, 3.95], "W102": [3.42, 11.56, 3.42], "W103": [0.4, 1.85, 6.29], "W104": [11.42, 11.08, 2.8], "W105": [6.86, 6.0, 2.58], "W106": [2.91, 10.0, 7.42], "W107": [-0.1, 8.16, 7.19], "Mn108": [9.5, 8.27, 1.12]}}]}